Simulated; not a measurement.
{"formula": "Hg4OF6", "space_group": "P6_3mc", "property": "lattice thermal conductivity", "of": {"temperature_K": 600}, "method": {"name": "the phonons' Boltzmann equation with three-phonon, four-phonon and isotope scattering, and wave-like tunnelling between branches, on forces from r²SCAN", "program": "The DFT code, phono3py 4.13 and FourPhonon 1.3, with our own scripts for the force constants", "known_error": "In our tests near 300 K, some in PBEsol, crystals that were too anharmonic for this method or had imaginary modes came out at 0.3 to 4 times the measured value."}, "notes": ["An element's sites are numbered in the order in which the structure lists them.", "Wavevectors q are in the reciprocal axes of the conventional cell.", "The values leave out spin–orbit coupling.", "The remaining notes are on the crystal's structure and ground state.", "With spin–orbit coupling a gap in r²SCAN is usually too narrow, so it needn't be nearer the real one than the gap without."], "caution": "Some of these results are doubtful; see the notes after them.", "values": {"conductivity_W_per_m_K": null}, "structure": {"cell": {"a": 7.768, "c": 6.041}, "sites": [["Hg", "2b", "1/3", "2/3", 0], ["Hg", "6c", 0.1823, 0.8177, 0.474], ["O", "2b", "1/3", "2/3", 0.349], ["F", "6c", 0.1269, 0.8731, 0.0764], ["F", "6c", 0.4613, 0.5387, 0.7495]], "relaxed_in": "r²SCAN", "starting_structure": "a measured one from the Crystallography Open Database"}, "ground_state": {"method": "r²SCAN", "program": "dft", "energy_above_hull_meV_per_atom": 0, "magnetic_order": "none"}, "notes_on_the_results": {"notes": ["The conductivity isn't settled, since in displacements as large as thermal motion's at 600 K the cubic forces are 36.1% of the harmonic ones, and we trust force constants of the lattice at rest only up to 30%. The fitted force constants give no imaginary phonon.", "Its phonons' widths are on average 30.0% of their frequencies, counting none as over 100%, where we trust this perturbation theory only up to 8%. Without four-phonon scattering, whose calculated rates are unsure once they are so high, the mean width would be 17.6%. The solution itself came to 0.61 W/(m K), as a mean over directions. That and the figures below may be far off, and count as no values. In our tests, crystals that were too anharmonic mostly came out at 0.4 to 0.9 times their measured conductivities, but CuI at 4 times. The force constants were fitted to the forces in 64 randomly displaced supercells, with Born charges found by perturbation theory with r²SCAN.", "By direction, the solution came to 0.64 W/(m K) in the plane of a and b, and 0.55 along c.", "The heat capacity is 2.82 MJ/(m³ K). In displacements as large as classical thermal motion's, the cubic forces are 36% of the harmonic ones. The strongest bonds set that figure, which says little of a loosely held atom. Over all the modes, most of which carry little heat, the phonons' widths are on average 30.0% of their frequencies, and would be 17.6% without four-phonon scattering. Four-phonon collisions make 45% of the scattering of those that carry the heat.", "Half of the heat is carried by phonons below 25 cm⁻¹, and nine tenths below 114, in a spectrum that reaches 519 and whose widest gap runs from 411 to 454. Half is carried by free paths of over 2.9 nm, in modes that hold 0.52% of the heat capacity. Half is carried by phonons that are faster than 1.2 km/s, and half by those that live longer than 2.1 ps. These medians follow whichever modes still carry the heat, so more scattering can raise them.", "By frequency, in steps of 25 cm⁻¹ from zero, the shares of the heat are 42, 33, 10, 4, 2, 1, 2, 1 and 1%, with 5% above 225. By branch, counted from the lowest at each wavevector, the first 6 carry 18, 32, 7, 11, 2 and 2%, and the other 60 together 27%.", "These are the 8 modes with the largest shares of the heat on this mesh of 343 wavevectors, each with its number of equivalent wavevectors, its frequency, speed and lifetime, and their joint share: branch 2 at q = (1/7, 0, 1/7), ×12, 16 cm⁻¹, 1.5 km/s, 7.8 ps, 8.2%; branch 1 at q = (1/7, 0, 0), ×6, 9 cm⁻¹, 1.3 km/s, 18 ps, 7.1%; branch 2 at q = (1/7, 0, 0), ×6, 9 cm⁻¹, 1.2 km/s, 16 ps, 5.9%; branch 3 at q = (1/7, 0, 0), ×6, 25 cm⁻¹, 3.3 km/s, 2.2 ps, 5.8%; branch 4 at q = (0, 0, 1/7), ×2, 27 cm⁻¹, 3.4 km/s, 4.7 ps, 5.7%; branch 4 at q = (1/7, 0, 1/7), ×12, 35 cm⁻¹, 2.6 km/s, 1.1 ps, 3.7%; branch 2 at q = (2/7, 0, 1/7), ×12, 23 cm⁻¹, 1.4 km/s, 4.4 ps, 3.0%; branch 2 at q = (1/7, 1/7, 1/7), ×12, 21 cm⁻¹, 1.3 km/s, 4.2 ps, 2.7%. The modes nearest Γ also stand for the longer waves that the mesh misses, so their shares, and those of the lowest frequencies, depend on the mesh. The four-phonon rates are sampled at random, so the lifetime and share of a mode that is scattered mostly that way can be far off.", "It would be 28% higher without four-phonon scattering, the same with one isotope of each element, and the same by relaxation times. Tunnelling between modes gives 74% of it, or 0.45 W/(m K), which is left out of the shares of the heat above. Our own correction for the longest sound waves, which phono3py's mesh samples poorly, gives 4% of the conductivity. In grains of 100 nm, whose walls scatter every phonon, it is 0.60 W/(m K), or 98% as much. That includes 0.45 W/(m K) of tunnelling, which was calculated again with the walls' scattering added to the modes' widths. Of the heat in those grains, tunnelling aside, half is carried below 27 cm⁻¹ and nine tenths below 129, and the lowest three branches carry 56%. With tunnelling, the conductivity within such a grain is 0.62 W/(m K) along a, 0.62 along b and 0.54 along c. Tunnelling isn't calculated again for the mean values without four-phonon scattering and with one isotope of each element, but is held at 0.45 W/(m K).", "By the fitted force constants, the lowest optical mode at Γ is 25 cm⁻¹, moving the atoms mostly perpendicular to c, with 96% of its kinetic energy on Hg (96% on Hg2); and the lowest mode of the waves that double the cell, at M, is 24 cm⁻¹, moving the atoms mostly perpendicular to c, with 90% of its kinetic energy on Hg (71% on Hg2 and 20% on Hg1). Under 40 cm⁻¹ the fit can be off by tens of cm⁻¹, and can hide a weak instability. A mode can be low because its atoms are heavy, so these shares needn't show which atom is held most loosely.", "At 600 K its phonons are strongly damped. Heat then also shifts their frequencies, which is left out, and can change the value by a third or more.", "A separate calculation of its harmonic spectrum, by frozen waves, found no imaginary mode at its own wavevectors.", "The remaining notes are on the crystal's structure and ground state.", "At its size, the gap in r²SCAN is typically 20 to 40% too narrow, by our tests, and can be under half the real one."]}, "run_times": {"this_property": ["Drawing of randomly displaced supercells: 2 s on 4 vCPUs (Intel Xeon).", "r²SCAN single point, 68 runs: from 13 s (66 atoms, 12 k-points) to 2.4 min (110 atoms, 9 k-points) on 16 vCPUs, summing to 59 min.", "r²SCAN DFPT permittivity and Born charges with their ground state (22 atoms, 150 k-points, further k-points of its own for the field's response): 3.7 min on 16 vCPUs (Intel Xeon).", "phono3py and FourPhonon, phonon Boltzmann transport with three-phonon scattering and randomly sampled four-phonon processes, after a fit of force constants to given forces (22 atoms, 343 three-phonon q-points): 3.0 min on 16 vCPUs (AMD EPYC).", "Together these used 18 vCPU-hours."]}}